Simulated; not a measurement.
{"formula": "Na2GeS3", "space_group": "P2_1/c", "property": "Seebeck coefficient against doping and temperature", "of": {"carriers": "holes"}, "method": {"name": "Boltzmann equation at a constant relaxation time, on HSE06's bands with spin–orbit coupling, as our own script fitted them to its levels and r²SCAN's", "program": "The DFT code and BoltzTraP2 26.3.1", "known_error": "In our only tests with gaps over 1 eV in r²SCAN, on three oxides and TiCoSb, whose gaps reach 2.2 eV, it fell short of all 14 measured coefficients, typically by a third. Our checks add no k-points between the lines that a note describes, so a value can occasionally be off by several times what they show, above all where many bands cross near an edge, as in a supercell."}, "notes": ["Each mass is that of one parabolic band with as many holes and the same conductivity or Seebeck coefficient.", "The values without an axis are for grains of all orientations side by side. In so low a symmetry the axes are the conductivity's principal ones, which are found anew at each doping and temperature.", "While one sign of carrier conducts, the coefficient depends on how the relaxation time changes with energy, and not on its length. The second set of values has scattering in proportion to the density of states, which in doped crystals missed measurements by more, nearly always falling short, and sometimes had the wrong sign.", "The highest power factor is sought among the dopings of 10¹⁷ to 10²¹ per cm³ that give the coefficient the carriers' own sign, and leave the Fermi level within 0.5 eV of the gap.", "Doping only moves the Fermi level in the static crystal's bands, which is crude at 10²¹ per cm³. Phonon drag and polarons are left out, and whether the crystal can be so doped or so heated isn't calculated.", "The remaining notes are on the crystal's structure and ground state.", "The gap in r²SCAN is typically 20 to 30% too narrow, by our tests."], "caution": "The crystal's structure or ground state is in some doubt; see the notes after the results.", "structure": {"cell": {"a": 6.878, "b": 15.345, "c": 5.821, "beta": 113.61}, "sites": [["Na", "4e", 0.0499, 0.1671, 0.0155], ["Na", "4e", 0.2804, 0.5312, 0.1645], ["Ge", "4e", 0.4503, 0.1708, 0.6468], ["S", "4e", 0.115, 0.1435, 0.5485], ["S", "4e", 0.326, 0.5671, 0.6717], ["S", "4e", 0.4805, 0.6925, 0.1996]], "relaxed_in": "r²SCAN", "starting_structure": "a calculated one from the Materials Project"}, "values": {"net_doping_per_cm3": [1e+18, 1e+19, 1e+20, 1e+21], "seebeck_coefficient_microvolt_per_K": {"300 K": [508, 312, 137, 42], "600 K": [616, 418, 229, 86], "900 K": [693, 495, 300, 131]}, "seebeck_coefficient_with_scattering_by_density_of_states_microvolt_per_K": {"300 K": [449, 254, 83, -50], "600 K": [545, 347, 156, -11], "900 K": [615, 417, 221, 38]}, "seebeck_coefficient_by_axis_microvolt_per_K": {"best conducting": {"300 K": [505, 309, 133, 24], "600 K": [605, 407, 217, 61], "900 K": [673, 475, 280, 103]}, "second": {"300 K": [516, 321, 147, null], "600 K": [638, 441, 253, null], "900 K": [null, null, null, null]}, "third": {"300 K": [508, 312, 136, 81], "600 K": [638, 441, 257, 152], "900 K": [755, 557, 366, 214]}}, "conductivity_over_relaxation_time_1e18_per_ohm_m_s": {"300 K": [0.032, 0.31, 2.8, 13], "600 K": [0.021, 0.2, 1.9, 10], "900 K": [0.012, 0.12, 1.1, 7.4]}, "conductivity_over_relaxation_time_by_axis_1e18_per_ohm_m_s": {"best conducting": {"300 K": [0.067, 0.66, 5.9, 24], "600 K": [0.041, 0.41, 3.7, 18], "900 K": [0.022, 0.22, 2.0, 12]}, "second": {"300 K": [0.021, 0.21, 1.9, null], "600 K": [0.015, 0.15, 1.4, null], "900 K": [null, null, null, null]}, "third": {"300 K": [0.0079, 0.078, 0.71, 3.3], "600 K": [0.0054, 0.053, 0.49, 3.2], "900 K": [0.0037, 0.037, 0.36, 2.9]}}, "fermi_level_below_the_valence_band_top_eV": {"300 K": [-0.09, -0.03, 0.05, 0.2], "600 K": [-0.25, -0.13, 0.0, 0.16], "900 K": [-0.46, -0.28, -0.1, 0.1]}, "conductivity_mass_in_electron_masses": {"300 K": [0.89, 0.9, 0.99, 2.1], "600 K": [1.4, 1.4, 1.5, 2.8], "900 K": [2.4, 2.4, 2.6, 3.8]}, "seebeck_mass_in_electron_masses": {"300 K": [1.1, 1.1, 1.2, 1.4], "600 K": [1.3, 1.3, 1.3, 1.5], "900 K": [1.6, 1.6, 1.6, 1.7]}, "highest_power_factor_over_relaxation_time_1e10_W_per_m_K2_s": {"300 K": 5.3, "600 K": 11, "900 K": 14}, "doping_at_that_power_factor_per_cm3": {"300 K": 9e+19, "600 K": 2e+20, "900 K": 5e+20}, "seebeck_coefficient_at_that_power_factor_microvolt_per_K": {"300 K": 147, "600 K": 168, "900 K": 180}, "gap_of_these_bands_eV": 3.65}, "ground_state": {"method": "r²SCAN", "program": "dft", "energy_above_hull_meV_per_atom": 0, "magnetic_order": "none"}, "notes_on_the_results": {"notes": ["The bands are r²SCAN's, corrected by a fit to HSE06's own levels at 36 k-points. Near the edges the fit misses a point that is left out of it by about 3 meV, on average.", "The bands have a gap of 3.65 eV, against a gap of 3.05 eV in r²SCAN with spin–orbit coupling.", "The sums count the calculated bands' states within 1.2 eV of the band edges, with BoltzTraP2's limit on the Fermi function's argument (fd._FD_XMAX) set to 60. For the second set, our script finds the mean squared velocity at each energy in bins of 0.005 meV, on up to eight randomly shifted k-meshes.", "BoltzTraP2 interpolated the bands from 504 k-points that symmetry leaves distinct, and misses further points near the edges by about 3 meV. The crystal's lattice planes lie up to 15.3 Å apart, so each k-point near a band edge was put on a line of 16 across the zone, at right angles to those planes. As a check, the sums were repeated with lines of half as many, and with a Fourier series that is smoother from one line to the next, each time with other random shifts. That changes the given tables of Seebeck coefficients and conductivities by 5% or less, with a coefficient's size taken as at least 86 μV/K and at most 500. Any that it changes by over 5%, or doesn't give, is null, as is an axis's coefficient wherever its conductivity is. So is any mass or power factor that rests on one, or itself changes by over 10%, or whose best doping isn't settled.", "The remaining notes are on the crystal's structure and ground state.", "Learned potentials relaxed some other structures of this formula and put them higher, and DFT didn't calculate them, so one may still be lower."]}, "run_times": {"this_property": ["r²SCAN+SOC single point with band energies, 6 runs (24 atoms, 20 k-points): from 17 s (bands at 6 k-points) to 83 s (bands at 77 k-points) on 16 vCPUs (Intel Xeon), summing to 5.3 min.", "Gaussian-process model of a hybrid's correction to the bands, 3 runs: 1 to 2 s each on 4 vCPUs (AMD EPYC), summing to 5 s.", "HSE06+SOC single point with band energies, 5 runs (24 atoms, 10 k-points, bands at 6 k-points, light settings): 57 s to 2.2 min each on 32 vCPUs, summing to 8.8 min.", "r²SCAN+SOC single point with band energies, 6 runs (24 atoms, 20 k-points): from 74 s (bands at 65 k-points) to 3.1 min (bands at 64 k-points) on 16 vCPUs (Intel Xeon), summing to 14 min.", "BoltzTraP2, band interpolation and Boltzmann transport, 3 runs (24 atoms, 20 bands): from 14 s (269 irreducible k-points) to 27 s (504 irreducible k-points) on 4 vCPUs (AMD EPYC), summing to 67 s.", "Together these used 10 vCPU-hours."]}}